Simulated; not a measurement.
{"formula": "TbPtSb", "space_group": "F-43m", "property": "point defect", "of": {"defect": "Te on Sb's site"}, "method": {"name": "DD-RSH-CAM supercell at one k-point, with the atoms held where r²SCAN left them after a search in PBEsol, and corrected for its size", "program": "VASP 6.6.1, with our DFT code for the band gap and the permittivities, and pydefect 0.10.1 for the correction", "known_error": "Seventeen donors' levels were 0.19 eV from measured ones on average, but the six deeper than 0.1 eV were 0.4 off and the worst 1.7."}, "notes": ["Only the nearest neighbours are listed, so longer bonds may be left out.", "A shallow level's depth isn't the hybrid's own, since the model takes its mass and permittivity from the study in r²SCAN.", "The remaining notes are on the crystal's structure and ground state.", "Tb is calculated as trivalent, with its 4f electrons held in the core, so their moment and levels are left out. Its PAW file is pslibrary's, regenerated with an added f projector that was set by agreement with VASP.", "The ground state's band edges weren't searched for again with spin–orbit coupling, so its gap with that may be too wide. The ground state's two gaps alone don't show whether spin–orbit coupling has inverted the bands.", "With spin–orbit coupling a gap in r²SCAN is usually too narrow, unless the bands are inverted, so it needn't be nearer the real one than the gap without.", "The ground state's values with spin–orbit coupling are our DFT code's without it, plus the changes that VASP finds in r²SCAN, since our DFT code can't add it with our PAW files that hold 4f electrons in the core."], "caution": "Some of these results are doubtful; see the notes after them.", "structure": {"cell": {"a": 6.59}, "sites": [["Tb", "4a", 0, 0, 0], ["Pt", "4c", 0.25, 0.25, 0.25], ["Sb", "4b", 0.5, 0.5, 0.5]], "relaxed_in": "r²SCAN", "starting_structure": "a calculated one from the Materials Project"}, "values": {"host_band_gap_eV": 0.69, "stable_charges": [1, 0], "further_charges_may_be_stable": true, "transition_levels": [{"charges": "+1/0", "above_valence_band_eV": 0.69, "below_conduction_band_eV": 0.0, "kind": "shallow donor"}]}, "ground_state": {"method": "r²SCAN", "program": "our DFT code", "energy_above_hull_meV_per_atom": 0, "magnetic_order_without_4f_moments": "none"}, "notes_on_the_results": {"notes": ["Charges from +1 to −1 were calculated, in a supercell of 48 atoms whose images lie 11.4 Å apart. There, at one mean-value k-point, away from Γ, VASP relaxed ten defect structures with PBEsol, and then, with r²SCAN, the best at each charge that the defect held. A relaxation stops, often at its first step in the second functional, once it is predicted to gain under 4 meV more in the first or 8 meV in the second, and that gain is counted. One that runs out of steps may have up to 50 meV left. The size correction (after Kumagai and Oba) uses a static permittivity of 19.3. Across a direct gap of only 0.47 eV that permittivity may be too large, and so the correction too small.", "VASP then ran DD-RSH-CAM on two of the defect's structures and on the perfect cell, with the atoms held. Those are the states that were stable in r²SCAN or might become so, and the hybrid hasn't tested any other charge. The valence-band top is the perfect cell's highest level, moved by r²SCAN's step from its k-point to the true top, and the gap of 0.7 eV is DD-RSH-CAM's by our DFT code. These values leave out spin–orbit coupling, which narrows the ground state's gap by 0.24 eV. The 4f electrons of Tb are held in the core, so any band edge, level or trapping that they would bring is left out. DD-RSH-CAM's share of exact exchange falls from 100% at short range to 6% at long range, which is the inverse of the crystal's electronic permittivity, and is half way between at 0.4 Å. Where a band edge is made of d levels whose shell isn't full, DD-RSH-CAM's gap can be far too wide: by 1 to 3 eV in the monoxides from MnO to NiO (Liu et al., 2020, J. Phys.: Condens. Matter 32, 015502). In our tests it is 0.7 eV too wide in TiO₂, whose shell is empty, and in LiCoO₂, whose cobalt has no moment, it is 6.5 eV where HSE06 gives 4.2.", "As the Fermi level rises through the gap, the defect's charge goes from +1 to 0. (+1/0) is shallow: no deeper state of its electron was found, and a hydrogen-like model with a calculated band mass of 0.097 free-electron masses binds it by under 0.01 eV. No negative state was found to be stable in the gap.", "Counting from the valence-band top, the study from r²SCAN's energies, in HSE06's gap of 0.8 eV, has (+1/0) shallow, under 0.01 eV from the conduction-band bottom by a hydrogen-like model.", "At a charge of +1, it has 4 Pt at 2.90 Å and 6 Tb at 3.31 Å, where Sb had 4 Pt at 2.85 Å and 6 Tb at 3.29 Å.", "In DD-RSH-CAM some of the charge is in a band at a charge of 0, so that state is left out.", "This method can miss carriers that trap themselves on low-spin Co in its oxides, so it may miss one on Pt here, and a shallow level may in truth be deep. At a charge of −1 the extra electrons spread widely from each of the search's usual starting structures that settled in PBEsol, whose conduction band lies too low. So four distorted starting structures were relaxed again at a k-point where that band lies 0.45 eV higher. None gave a settled structure with those electrons localised in the gap. A DX centre isn't ruled out.", "These further numbers aren't settled. A state at a charge of 0 isn't counted, since some of the charge is in a band. If it is counted, then by DD-RSH-CAM's own states, at +1 and 0, (+1/0) lies 0.15 eV below the conduction-band bottom. The energy of so spread an electron depends on the cell. At its one k-point, the perfect crystal's lowest empty level lies 0.09 eV above the conduction-band bottom, and the electron gains up to 0.10 eV by exchange with itself.", "The remaining notes are on the crystal's structure and ground state.", "Without spin–orbit coupling, a narrow gap in r²SCAN of a compound of Sb, Te, Hg or Tl can be too wide as well as too narrow."]}, "run_times": {"this_property": ["Our DFT code, r²SCAN DFPT permittivity and Born charges with their ground state (3 atoms, 8×8×8 k-mesh, 10×10×10 non-uniform k-mesh for the field's response in a reduced basis): 86 s on 4 vCPUs (AMD EPYC).", "Our DFT code, RPA@r²SCAN dielectric matrix at one q-point with its ground state (3 atoms, 2×2×2 k-mesh, 642 empty bands, 150 eV screening cutoff): 7 s on 4 vCPUs (Intel Xeon).", "Our DFT code, DD-RSH-CAM single point (3 atoms, 6×6×6 k-mesh): 18 s on 16 vCPUs (Intel Xeon).", "Our DFT code, r²SCAN single point (3 atoms, 5×5×5 k-mesh): 4 s on 4 vCPUs (Intel Xeon).", "Our DFT code, HSE06 single point (3 atoms, 6×6×6 k-mesh): 20 s on 16 vCPUs (Intel Xeon).", "Our DFT code, r²SCAN single point with band energies (3 atoms, 7×7×7 k-mesh, bands at 4 k-points): 6 s on 4 vCPUs (Intel Xeon).", "Our DFT code, r²SCAN DFPT Γ-point phonons, permittivity and Born charges with their ground state (3 atoms, 8×8×8 k-mesh, 10×10×10 non-uniform k-mesh for the field's response in a reduced basis): 2.0 min on 4 vCPUs (AMD EPYC).", "pydefect, finite-size charge corrections, 10 runs: 2 s each on 4 vCPUs (AMD EPYC), summing to 20 s.", "Its runs, timed or not, include those on the perfect crystal, and the semilocal search for the defect's structures."]}}